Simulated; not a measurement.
{"formula": "Ag2BiO3", "space_group": "Pnn2", "property": "elastic stiffness", "method": {"name": "r²SCAN, from the stresses under strains of about 1% with the atoms relaxed, at 0 K", "program": "dft", "known_error": "In our tests of r²SCAN on semiconductors and insulators without moments, the bulk modulus was typically 6% from the measured one (167 crystals), and the shear modulus 4%, mostly too high (57)."}, "notes": ["The constants are the independent ones, in Voigt's notation, with x along a and y in the plane of a and b.", "The first three moduli are a polycrystal's, as Hill's means of Reuss's and Voigt's bounds, and they give the sound speeds and the Debye temperature. The hydrostatic bulk modulus is a single crystal's, in the limit of zero pressure. The minimum conductivity is Cahill's estimate of what vibrations alone would carry in the same solid fully disordered, at high temperature, and isn't the crystal's.", "An elastically stable crystal can still have unstable vibrations.", "The values leave out spin–orbit coupling.", "The remaining notes are on the crystal's structure and ground state.", "r²SCAN puts Cu's and Ag's filled d levels too high, so such a compound's gap is typically 0.8 to 1.5 eV too narrow, and can close."], "caution": "Some of these results are doubtful; see the notes after them.", "structure": {"cell": {"a": 6.041, "b": 6.302, "c": 9.595}, "sites": [["Ag", "4c", 0.0278, 0.2532, 0], ["Ag", "4c", 0.2467, 0.0011, 0.2569], ["Bi", "2a", 0, 0, 0.6459], ["Bi", "2b", 0, 0.5, 0.3554], ["O", "4c", 0.1085, 0.7139, 0.5075], ["O", "4c", 0.1738, 0.6844, 0.1968], ["O", "4c", 0.1969, 0.8214, 0.8186]], "relaxed_in": "r²SCAN", "starting_structure": "a measured one from the Crystallography Open Database"}, "values": {"bulk_modulus_GPa": 108, "shear_modulus_GPa": 12.7, "young_modulus_GPa": 36.5, "poisson_ratio": 0.44, "elastically_stable": true, "elastic_constants_GPa": {"C11": 136, "C12": 105, "C13": 85.8, "C22": 179, "C23": 98.2, "C33": 116, "C44": 18.3, "C55": 2.2, "C66": 19.5}, "density_g_per_cm3": 8.6, "hydrostatic_bulk_modulus_GPa": 105, "bulk_modulus_bounds_GPa": [105, 112], "shear_modulus_bounds_GPa": [7.8, 17.5], "universal_anisotropy_index": 6.3, "bulk_over_shear_modulus": 8.57, "young_moduli_along_x_y_z_GPa": [62.0, 81.9, 51.8], "linear_compressibilities_along_x_y_z_per_TPa": [3.38, 0.47, 5.7], "longitudinal_sound_speed_km_per_s": 3.82, "transverse_sound_speed_km_per_s": 1.21, "mean_sound_speed_km_per_s": 1.38, "debye_temperature_K": 166, "minimum_lattice_thermal_conductivity_W_per_m_K": 0.57}, "ground_state": {"method": "r²SCAN", "program": "dft", "energy_above_hull_meV_per_atom": 0, "magnetic_order": "none"}, "notes_on_the_results": {"notes": ["The crystal is so anisotropic that its polycrystal's shear modulus, and what follows from that, is only a rough guide."]}, "run_times": {"this_property": ["r²SCAN relaxation in a fixed cell for the elastic constants, 7 runs (24 atoms, 75 k-points): from 17 s (1 step) to 90 s (8 steps) on 16 vCPUs (AMD EPYC), summing to 8.1 min."]}}